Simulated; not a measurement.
{"formula": "RbNpVBr6", "space_group": "P-31c", "property": "band gap", "method": {"name": "HSE06, without phonons or spin–orbit coupling", "program": "dft", "known_error": "We have no test on such magnets, and in our tests on four magnetic dioxides of actinides HSE06 missed the measured gap by 0.3 eV on average."}, "notes": ["Whether the gap is direct is judged in the zone of the magnetic cell, which is twice as large as the crystal's primitive cell and folds its bands.", "Excitations within a partly filled d shell can absorb light far below this gap.", "Spin–orbit coupling, which is left out, splits a partly filled f shell, and may change this gap markedly.", "The remaining notes are on the crystal's structure and ground state.", "A partly filled 5f shell has several states in r²SCAN, and a calculation can end in one that is up to 0.1 eV per atom above the lowest, with another gap and another ranking of the magnetic orders.", "The ground state's moments on neptunium are the spins alone, without the orbital moments that spin–orbit coupling brings. The real moments on neptunium, and their order, may be quite different, or they may vanish.", "r²SCAN puts the filled 5f levels of neptunium too high and the empty ones too low, so the real gap may be much wider than r²SCAN's, as it was by 1.5 to 2 eV in our tests of three dioxides.", "r²SCAN+U+rVV10 can choose the wrong magnetic order, or give one to a crystal that really has none."], "caution": "The crystal's structure or ground state is in some doubt; see the notes after the results.", "values": {"band_gap_eV": 3.74, "gap_type": "indirect, but nearly direct", "least_direct_gap_eV": 3.77, "band_gap_with_spin_orbit_eV": null, "sizes_of_the_largest_moments_within_atomic_spheres_μB": {"Np": 3.77, "V": 2.6}}, "structure": {"cell": {"a": 7.16, "c": 14.711}, "sites": [["Rb", "2b", 0, 0, 0], ["Np", "2c", "1/3", "2/3", 0.25], ["V", "2d", "2/3", "1/3", 0.25], ["Br", "12i", 0.0249, 0.3784, 0.6422]], "relaxed_in": "r²SCAN+U+rVV10 (U = 1 eV on V)", "starting_structure": "a calculated one from the Alexandria database"}, "ground_state": {"method": "r²SCAN+U+rVV10", "program": "dft", "energy_above_hull_meV_per_atom": 69, "band_gap_eV": 1.91, "band_gap_with_spin_orbit_eV": 1.76, "magnetic_order": "antiferromagnetic"}, "notes_on_the_results": {"notes": ["HSE06 with spin–orbit coupling isn't set up here for magnets. The change that the coupling makes in r²SCAN+U+rVV10 would leave a gap of 3.59 eV, but what it does to this partly filled shell there needn't hold in HSE06.", "The remaining notes are on the crystal's structure and ground state.", "In its magnetic order, a distortion strains the crystal by up to 1.2% and shifts atoms by up to 0.06 Å, which is averaged out in the structure that is given.", "The ground state's band edges weren't searched for again with spin–orbit coupling, so its gap with that may be too wide."]}, "run_times": {"this_property": ["HSE06 single point with band energies, 2 runs (36 atoms, 4 k-points, bands at 6 k-points, spin-polarised): 26 to 27 min each on 32 vCPUs (Intel Xeon).", "PBEsol+U single point, with its SCF unconverged (36 atoms, 2 k-points, spin-polarised): 3.2 min on 4 vCPUs (Intel Xeon).", "PBEsol+U single point, 2 runs (36 atoms, 2 k-points, spin-polarised): 70 s to 8.4 min each on 4 vCPUs (Intel Xeon).", "PBEsol+U search for the lowest filling of the orbitals (36 atoms, 2 k-points, spin-polarised, light settings): 4.0 min on 4 vCPUs (Intel Xeon).", "Together these used 30 vCPU-hours."]}}